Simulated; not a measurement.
{"formula": "CaO2", "space_group": "C2/c", "property": "point defect", "of": {"defect": "S on O's site"}, "method": {"name": "HSE06 supercell at one k-point, with the atoms held where r²SCAN left them after a search in PBEsol, and corrected for its size", "program": "VASP 6.6.1, with our DFT code for the band gap and the permittivities, and pydefect 0.10.1 for the correction", "known_error": "This sort of defect wasn't checked systematically, but donors' levels deeper than 0.1 eV were 0.3 eV from measured ones on average, and anion vacancies' 0.5 eV; it binds localised holes less deeply than our study in r²SCAN, by up to 2 eV in the widest gaps."}, "notes": ["Charges from +2 to −2 were calculated, in a supercell of 72 atoms whose images lie 10.6 Å apart. There, at one mean-value k-point, away from Γ, VASP relaxed 16 defect structures with PBEsol, and then, with r²SCAN, the best at each charge that the defect held. A relaxation stops, often at its first step in the second functional, once it is predicted to gain under 4 meV more in the first or 8 meV in the second, and that gain is counted. One that runs out of steps may have up to 50 meV left. The size correction (after Kumagai and Oba) uses a static permittivity of 7.7 to 9.2 by axis.", "An electron that might trap itself beside it wasn't sought. Only the nearest neighbours are listed, so longer bonds may be left out.", "The remaining notes are on the crystal's structure and ground state.", "The gap in r²SCAN is typically 20 to 30% too narrow, by our tests."], "caution": "Some of these results are doubtful; see the notes after them.", "structure": {"cell": {"a": 6.768, "b": 3.636, "c": 6.995, "beta": 118.15}, "sites": [["Ca", "4e", 0, 0.1422, 0.25], ["O", "8f", 0.2434, 0.1434, 0.0879]], "relaxed_in": "r²SCAN", "starting_structure": "a calculated one from the Open Quantum Materials Database"}, "values": {"host_band_gap_eV": 5.17, "stable_charges": null, "transition_levels": [{"charges": "+1/0", "above_valence_band_eV": 0.65, "below_conduction_band_eV": 4.52}, {"charges": "0/-2", "above_valence_band_eV": null, "below_conduction_band_eV": null}]}, "ground_state": {"method": "r²SCAN", "program": "our DFT code", "energy_above_hull_meV_per_atom": 0, "magnetic_order": "none"}, "notes_on_the_results": {"notes": ["VASP then ran HSE06 on five of the defect's structures and on the perfect cell, with the atoms held. Those are the states that were stable in r²SCAN or might become so, and the hybrid hasn't tested any other charge. The valence-band top is the perfect cell's highest level, moved by r²SCAN's step from its k-point to the true top, and the gap of 5.2 eV is HSE06's by our DFT code.", "The study in r²SCAN has these doubts. At a charge of −1, but for the move of the conduction-band bottom to HSE06's, electrons are bound hardly more deeply than in the perfect crystal, if at all, and may lie on the host. So that charge isn't counted. By this method a hole also traps itself in the perfect crystal, by 0.79 eV, so no more than the rest of its depth binds it to the defect. Whether a charge more negative than 0 is stable isn't known, since that turns on an energy that this method can't give. The hybrid ran only on its structures, so a level beside a charge of −1 isn't settled here either.", "As the Fermi level rises through the gap, the defect's charge seems to go from +1 to 0, then −2. (+1/0) lies 0.65 eV above the valence-band top and 4.52 eV below the conduction-band bottom. (0/−2) isn't settled, and came out 2.56 eV above the valence-band top and 2.60 eV below the conduction-band bottom. It takes more than one electron at once, but there the charge −1 lies 0.04 eV higher, so near that a negative U isn't shown.", "Counting from the valence-band top, the study from r²SCAN's energies, in the same gap, has (+1/0) at 1.06 eV; (0/−1) at 2.32 eV; (−1/−2) at 2.53 eV. That study's energy at a charge of +1 isn't plain r²SCAN's, whose self-interaction tends to spread a carrier. The trapped hole's energy is taken from its orbital, as calculated in the same structure without that carrier. Not all of that study's levels are settled.", "At a charge of 0, it has 1 O at 1.66 Å, where O had 1 O at 1.49 Å. At a charge of +1, with one unpaired electron and 74% of the atoms' spin on one S and one O, it has 1 O at 1.58 Å, where O had 1 O at 1.49 Å. At a charge of −2, it has 1 O at 1.69 Å, where O had 1 O at 1.49 Å.", "With self-interaction taken out, the study in r²SCAN traps a hole 1.06 eV from the valence-band top, at a charge of +1. Methods can differ by half an eV or more on such a carrier, even on one structure.", "HSE06 often makes so wide a gap too narrow, by a few tenths of an eV or, in the widest, by over 2 eV, so levels may lie further from one edge or both than is given, and one just inside the true gap may be missed.", "Another form of this crystal is 4 meV per atom lower, so this one may be unstable to a distortion that this supercell can't hold."]}, "run_times": {"this_property": ["Our DFT code, r²SCAN single point (6 atoms, 128 k-points): 6 s on 4 vCPUs (AMD EPYC).", "Our DFT code, HSE06 single point with band energies (6 atoms, 64 k-points, bands at 2 k-points): 16 s on 16 vCPUs (AMD EPYC).", "Our DFT code, r²SCAN single point with band energies (6 atoms, 256 k-points, bands at 4 k-points): 6 s on 4 vCPUs (AMD EPYC).", "Our DFT code, r²SCAN DFPT Γ-point phonons, permittivity and Born charges with their ground state (6 atoms, 128 k-points, further k-points of its own for the field's response): 12 s on 16 vCPUs (AMD EPYC).", "pydefect, finite-size charge corrections, 36 runs: 2 to 5 s each on 4 vCPUs, summing to 1.8 min.", "Its runs, timed or not, include those on the perfect crystal, and the semilocal search for the defect's structures."]}}